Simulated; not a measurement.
{"series": "Loss of dmae from Ga(dmae)Z2 as a radical, in the gas", "what_changes": "the ligand Z, which stays", "about": "These values are gathered from the members' own records, and the series may have further members that aren't given here. A pair of members is compared in the methods that have both. The methods disagree on it if two put it in opposite orders, each by more than any stated margin, and it's otherwise too close to tell if one is within that margin. Signs are counted likewise. A percentage is null where the mean size is within the margin. Agreement between methods doesn't show that they're right.", "quantities": [{"quantity": "the reaction's enthalpy at 298 K, in kJ/mol", "methods_and_checks": ["Single points, in Gaussian bases, on PBE0-D3(BJ) structures, with shared vibrational and spin–orbit terms. CCSD(T) is in a triple-zeta basis, with MP2's correction to quadruple zeta. A member may never have been made. The check that follows covers only the members that are marked as within it. On 36 measured main-group bond enthalpies (nearly all to H, halogens or alkyls, and none of them to Ga or In), ωB97M-V is off by a mean of 10 kJ/mol (3.1%), and passes the marks that were set beforehand."], "members": [{"member": "GaMe2(dmae) (Z = Me)", "ωB97M-V": 459.8, "PBE0-D3(BJ)": 431.1, "r²SCAN-D4": 418.4, "ωB97M(2)": 472.9, "CCSD(T)": 484.3}, {"member": "GaCl2(dmae) (Z = Cl)", "note": "ωB97M-V's reaction energy is 29 kJ/mol below CCSD(T)'s 508 (both electronic), so the main value is unsure.", "ωB97M-V": 464.3, "PBE0-D3(BJ)": 436.2, "r²SCAN-D4": 421.8, "ωB97M(2)": 481.1, "CCSD(T)": 493.2}, {"member": "Ga(dmae)3 (Z = dmae, 2-dimethylaminoethoxo)", "ωB97M-V": 406.6, "PBE0-D3(BJ)": 372.8, "r²SCAN-D4": 354.1, "ωB97M(2)": 410.8}], "agreement": {"margin": 4.0, "all methods": {"on_each_member's_sign": {"agree": 3, "disagree": 0}, "on_each_pair's_order": {"agree": 2, "disagree": 0, "too_close_to_tell": 1}}, "PBE0-D3(BJ) against ωB97M-V": {"on_each_member's_sign": {"agree": 3, "disagree": 0}, "on_each_pair's_order": {"agree": 3, "disagree": 0}, "mean_difference": -30.2, "mean_absolute_difference_as_percent_of_the_mean_size": 6.8, "mean_absolute_difference_in_changes_between_members_as_percent_of_their_mean_size": 9.9}, "r²SCAN-D4 against ωB97M-V": {"on_each_member's_sign": {"agree": 3, "disagree": 0}, "on_each_pair's_order": {"agree": 2, "disagree": 0, "too_close_to_tell": 1}, "mean_difference": -45.5, "mean_absolute_difference_as_percent_of_the_mean_size": 10.3, "mean_absolute_difference_in_changes_between_members_as_percent_of_their_mean_size": 19.2}, "ωB97M(2) against ωB97M-V": {"on_each_member's_sign": {"agree": 3, "disagree": 0}, "on_each_pair's_order": {"agree": 3, "disagree": 0}, "mean_difference": 11.4, "mean_absolute_difference_as_percent_of_the_mean_size": 2.6, "mean_absolute_difference_in_changes_between_members_as_percent_of_their_mean_size": 21.8}, "CCSD(T) against ωB97M-V": {"on_each_member's_sign": {"agree": 2, "disagree": 0}, "on_each_pair's_order": {"agree": 1, "disagree": 0}, "mean_difference": 26.7, "mean_absolute_difference_as_percent_of_the_mean_size": 5.8, "mean_absolute_difference_in_changes_between_members_as_percent_of_their_mean_size": 97.8}}}]}